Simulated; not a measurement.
{"formula": "NaAl(AsO4)F", "space_group": "C2/c", "property": "effective masses", "method": {"name": "r²SCAN without spin–orbit coupling or phonons, as the bare bands' conductivity masses, averaged over each edge's carriers at 300 K", "program": "The DFT code and BoltzTraP2 26.3.1", "known_error": "We have no test on bands as narrow as its holes', whose masses depend strongly on the functional, and whose real carriers often hop as small polarons, while in our tests the electrons' masses of 12 semiconductors were 8% off HSE06's."}, "notes": ["A carrier's mass is the harmonic mean over directions.", "The distance to the next band is the least at one k-point, among the states within 0.1 eV of the edge.", "The remaining notes are on the crystal's structure and ground state.", "The gap in r²SCAN is typically 20 to 30% too narrow, by our tests."], "values": {"electron_mass_mₑ": 0.49, "electron_masses_by_direction_mₑ": {"along b": 0.43, "at 29° from c": 0.51, "at 29° from the normal to the bc plane": 0.54}, "electron_density_of_states_mass_mₑ": 0.48, "effective_density_of_conduction_states_at_300_K_per_cm3": 8.4e+18, "conduction_bottom_at": "Γ", "distance_to_the_next_conduction_band_eV": 1.38, "hole_mass_mₑ": 3.1, "hole_masses_by_direction_mₑ": {"at 9° from the normal to the bc plane": 2.2, "along b": 2.8, "at 9° from c": 6.9}, "hole_density_of_states_mass_mₑ": 3.2, "effective_density_of_valence_states_at_300_K_per_cm3": 1.4e+20, "valence_top_at": "Γ", "distance_to_the_next_valence_band_eV": 0.22}, "structure": {"cell": {"a": 6.575, "b": 8.5, "c": 7.009, "beta": 115.5}, "sites": [["Na", "4e", 0, 0.3288, 0.25], ["Al", "4a", 0, 0, 0], ["As", "4e", 0, 0.6857, 0.25], ["O", "8f", 0.1025, 0.2028, 0.6115], ["O", "8f", 0.1994, 0.4361, 0.9157], ["F", "4e", 0, 0.066, 0.25]], "relaxed_in": "r²SCAN", "starting_structure": "a measured one from the Crystallography Open Database"}, "ground_state": {"method": "r²SCAN", "program": "dft", "energy_above_hull_meV_per_atom": 0, "magnetic_order": "none"}, "run_times": {"this_property": ["r²SCAN single point with band energies, 5 runs (16 atoms, 63 k-points): from 8 s (bands at 93 k-points) to 10 s (bands at 320 k-points) on 16 vCPUs (AMD EPYC), summing to 45 s.", "BoltzTraP2, band interpolation and Boltzmann transport (16 atoms, 4 bands, 520 irreducible k-points): 6 s on 4 vCPUs (Intel Xeon).", "Together these used 12 vCPU-minutes."]}}